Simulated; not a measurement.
{"formula": "CoTiO3", "space_group": "R-3", "property": "the optical frequencies, with the atoms that move in each", "method": {"name": "lattice dynamics at Γ, starting from the crystal as relaxed in r²SCAN", "program": "our DFT code", "run_in": "r²SCAN", "as_run": ["Our DFT code calculated the vibrations at Γ from displacements in r²SCAN, for the relaxed crystal, in its magnetic order."], "in_general": "The harmonic frequencies at the zone centre of the primitive cell are calculated in the ground state's own method and magnetic order, for a metal or an insulator. They leave out the longitudinal shift, anharmonicity and the rest of the zone, so they can't show that a crystal is stable. Against 15 or more crystals' measurements, r²SCAN's and HSE06's highest frequency was typically 2 or 3% off, more if soft. Our DFT code gives the force constants, or VASP the forces on displaced atoms, from which our own scripts take them. The scripts impose the crystal's symmetry and the acoustic sum rule, and find the modes."}, "notes": ["Our DFT code calculated the vibrations at Γ from displacements in r²SCAN, for the relaxed crystal, in its magnetic order."], "structure": {"cell": {"a": 5.052, "c": 13.833}, "sites": [["Co", "6c", 0, 0, 0.1446], ["Ti", "6c", 0, 0, 0.3553], ["O", "18f", 0.0187, 0.3696, 0.9202]], "relaxed_in": "r²SCAN", "starting_structure": "a measured one from the Crystallography Open Database"}, "values": {"lowest_optical_vibration_at_Γ_in_cm⁻¹": 167, "highest_vibration_at_Γ_without_the_longitudinal_shift_in_cm⁻¹": 679}, "notes_on_the_results": {"notes": ["Optical vibrations at Γ in cm⁻¹, each with the element that has the largest share of its kinetic energy: 167 (88% Co), 207 (×2, 89% Co), 229 (×2, 44% Co), 240 (52% Co), 242 (87% Ti), 273 (×2, 95% O), 298 (×2, 74% O), 327 (×2, 52% Ti), 376 (57% O), 385 (99% O), 416 (×2, 93% O), 460 (×2, 68% O), 474 (99% O), 483 (71% O), 510 (×2, 87% O), 604 (×2, 88% O), 670 (95% O), 679 (99% O). In a polar crystal these are the transverse frequencies.", "Each element's frequency in cm⁻¹, if one of its atoms moved in every primitive cell, all in step, with the other atoms held, as a root mean square over sites and directions: Co 211, Ti 334 and O 448. The root mean square of all the frequencies at Γ, with the three acoustic ones as zero, is 389 cm⁻¹."]}, "run_times": {"this_calculation": ["Our DFT code, r²SCAN finite-difference Γ-point phonons with their ground state (20 atoms, 108 k-points, spin-polarised): 43 min on 16 vCPUs (Intel Xeon)."]}}